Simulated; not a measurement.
{"formula": "SbSe2", "space_group": "C2/m", "property": "one free layer's structure and bands, and the energy to peel it off the crystal", "method": {"name": "r²SCAN+rVV10, with HSE06 for the gap that is marked so", "program": "dft", "known_error": "In our tests its exfoliation energies lay within the wide scatter of measurements for three crystals and 35% under the one measurement for a fourth, the gaps of 11 monolayers were on average a fifth narrower than tunnelling spectra give on a substrate (which itself narrows them), and the ionisation energies of three dichalcogenides were within 0.15 eV of the usual values on a substrate, so that with the narrow gaps their affinities came out 0.4 to 0.6 eV too large, while wide-gap BN's ionisation energy was 1.5 eV too small. Those tests were all without HSE06."}, "notes": ["Energies are for each Å² that the layer has in the crystal.", "Here k is in the reciprocal vectors of the layer's cell.", "The layer's other figures leave out spin–orbit coupling.", "The shortest contact between the crystal's layers is Se–Se.", "The layer was relaxed with about 14 Å of vacuum between its images, keeping its symmetry, and wasn't tested for distortions or unstable vibrations. Its cell is converged to about 0.3% by its stress, with any steps made between relaxations in fixed cells.", "The space group and the ground state are the bulk crystal's, as are the sizes of the errors in the later notes, though their warnings about the method hold for the layer too.", "The remaining notes are on the crystal's structure and ground state.", "Without spin–orbit coupling, a narrow gap in r²SCAN+rVV10 of a compound of Sb, Te, Hg or Tl can be too wide as well as too narrow."], "caution": "Some of these results are doubtful; see the notes after them.", "structure": {"free_layer": {"layer_group_in_its_standard_setting": "c2/m11", "cell": {"a": 4.056, "b": 8.117, "gamma": 104.47}, "columns": ["element", "x", "y", "height_Å"], "atoms": [["Sb", 0.352, 0.7041, -0.534], ["Sb", 0.648, 0.2959, 0.534], ["Se", 0.7399, 0.4798, -1.585], ["Se", 0.053, 0.106, -0.845], ["Se", 0.947, 0.894, 0.845], ["Se", 0.2601, 0.5202, 1.585]], "relaxed_in": "r²SCAN+rVV10"}, "bulk_crystal": {"cell": {"a": 16.319, "b": 4.06, "c": 12.188, "beta": 125.35}, "sites": [["Sb", "4i", 0.1191, 0, 0.4163], ["Sb", "4i", 0.1879, 0, 0.076], ["Se", "4i", 0.1635, 0, 0.8455], ["Se", "4i", 0.2913, 0, 0.6509], ["Se", "4i", 0.4119, 0, 0.4441], ["Se", "4i", 0.4672, 0, 0.0652]], "relaxed_in": "r²SCAN+rVV10", "starting_structure": "a calculated one from the Alexandria database"}}, "values": {"exfoliation_energy_meV_per_Å2": 21.4, "exfoliation_energy_meV_per_atom": 118, "exfoliation_energy_without_relaxing_the_layer_meV_per_Å2": 26.0, "layer_band_gap_eV": 1.34, "layer_gap_is_direct": false, "layer_least_direct_gap_eV": 1.83, "layer_valence_top_at": "a point near k = (0.19, 0.4)", "layer_conduction_bottom_at": "a point near k = (0, 0.42)", "layer_band_gap_hse06_eV": 1.7, "layer_band_gap_with_spin_orbit_eV": 1.28, "layer_ionisation_energy_eV": 5.25, "layer_electron_affinity_eV": 3.9, "layer_magnetic_order": "none", "layer_thickness_between_outermost_nuclei_Å": 3.17, "layer_strain_when_freed_percent": {"least": -3.7, "greatest": -0.1}, "layer_spacing_in_the_crystal_Å": 4.97, "shortest_contact_between_layers_Å": 3.42}, "ground_state": {"method": "r²SCAN+rVV10", "program": "dft", "energy_above_hull_meV_per_atom": 0, "magnetic_order": "none"}, "notes_on_the_results": {"notes": ["Where the edges lie is less sure than the gap, since other valleys may come close.", "In HSE06, by the DFT code, at the same positions and without spin–orbit coupling, the layer's gap is 1.70 eV, indirect by 0.55 eV. The crystal's gap in HSE06 is 1.19 eV.", "In the DFT code's r²SCAN+rVV10, the layer's gap is 1.28 eV with spin–orbit coupling and 1.34 eV without.", "The remaining notes are on the crystal's structure and ground state.", "Learned potentials relaxed some other structures of this formula and put them higher, and DFT didn't calculate them, so one may still be lower."]}, "run_times": {"this_property": ["r²SCAN+rVV10 single point, 6 runs: from 7 s (6 atoms, 15 k-points, cell with vacuum) to 29 s (12 atoms, 128 k-points) on 4 vCPUs, summing to 1.7 min.", "r²SCAN+rVV10 single point, 7 runs (12 atoms, 128 k-points): 16 to 25 s each on 16 vCPUs (AMD EPYC), summing to 2.5 min.", "r²SCAN+rVV10 relaxation in a fixed cell, 12 runs (6 atoms, 32 k-points, cell with vacuum): from 7 s (6 steps) to 17 s (8 steps) on 16 vCPUs (AMD EPYC), summing to 2.0 min.", "r²SCAN+rVV10 single point with band energies, 4 runs (6 atoms, 18 k-points, cell with vacuum): from 9 s (bands at 65 k-points) to 11 s (bands at 44 k-points) on 16 vCPUs (AMD EPYC), summing to 41 s.", "HSE06 single point with band energies (6 atoms, 40 k-points, bands at 3 k-points, cell with vacuum): 26 s on 32 vCPUs (AMD EPYC).", "HSE06 single point with band energies (12 atoms, 54 k-points, bands at 8 k-points): 48 s on 16 vCPUs (AMD EPYC).", "r²SCAN+rVV10+SOC single point with band energies (6 atoms, 15 k-points, bands at 12 k-points, cell with vacuum): 18 s on 16 vCPUs (AMD EPYC).", "Together these used 2.0 vCPU-hours."]}}